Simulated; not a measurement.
{"formula": "URe2", "space_group": "Cmcm", "property": "relaxed structure and formation energy", "method": {"name": "r²SCAN", "program": "dft", "known_error": "On compounds of Pa to Cm in our tests, with or without rVV10, it missed over 50 measured formation enthalpies by 0.07 to 0.08 eV per atom and 147 volumes by 2.2% on average. Its competing phases and elements may have used any of our builds. Put on one zero, their energies agreed within 0.13 meV per atom in nine of ten, but about one magnetic run in fifty ended in another state."}, "notes": ["The values with spin–orbit coupling rest on a further run, with no atom moved and the spins started along c. All the others leave it out. With Pa to Cm we haven't tested the coupling's effect on the formation energy against measurement, and it can differ much between functionals and between programs.", "The hull is built from a list of measured and predicted phases of these elements, in the same method. Most of those were relaxed by a learned potential and then loosely by DFT, which in a few left the potential's cell as it was.", "In our tests the cohesive energies of 22 transition metals missed by 0.4 eV per atom on average, and a compound carries its elements' errors in proportion.", "In our tests the cohesive energies of Th to Cm missed by up to 1 eV per atom.", "The states at the Fermi level are averaged over about 0.1 eV.", "A label such as Re1 counts that element's sites, in the structure's order.", "The formation energy is relative to α-U and hcp Re.", "A partly filled 5f shell has several states in r²SCAN, and a calculation can end in one that is up to 0.1 eV per atom above the lowest, with another gap and another ranking of the magnetic orders. In our tests, r²SCAN's volumes for metals with moments on uranium ran from 4% too small to 7% too large.", "The moments on uranium are the spins alone, without the orbital moment, which opposes the spin and is usually as large or larger. The real moments on uranium, and their order, may be quite different, and in many such metals they vanish.", "Uranium has no stable isotope, so this crystal is radioactive.", "DFT can miss strong correlation in the 5f bands of uranium, so the real states at the Fermi level may be quite different.", "r²SCAN can give a metal moments that are too large, or that the real one lacks, and can choose the wrong order."], "caution": "Some of these results are doubtful; see the notes after them.", "structure": {"cell": {"a": 5.885, "b": 8.639, "c": 8.589}, "sites": [["U", "8f", 0, 0.334, 0.0682], ["Re", "4a", 0, 0, 0], ["Re", "4c", 0, 0.8225, 0.25], ["Re", "8g", 0.2527, 0.0807, 0.25]], "relaxed_in": "r²SCAN", "before_relaxation": {"source": "a measured one from the Crystallography Open Database", "space_group": "Cmcm", "cell": {"a": 5.6, "b": 9.18, "c": 8.46}, "sites": [["U", "8f", 0, 0.333, 0.063], ["Re", "4a", 0, 0, 0], ["Re", "4c", 0, 0.833, 0.25], ["Re", "8g", 0.25, 0.083, 0.25]]}}, "values": {"formation_energy_eV_per_atom": -0.033, "energy_above_hull_meV_per_atom": 0, "cohesive_energy_eV_per_atom": 6.88, "band_gap_eV": 0.0, "states_at_fermi_level_per_eV_per_atom": 1.19, "unenhanced_sommerfeld_coefficient_mJ_per_K2_per_mol_of_atoms": 2.8, "density_g_per_cm3": 18.57, "volume_Å3_per_atom": 18.2, "magnetic_order": "ferromagnetic", "kind_of_order_is_decided_in_this_method": true, "net_moment_μB_per_formula_unit": 1.63, "formation_energy_with_spin_orbit_eV_per_atom": -0.077, "band_gap_with_spin_orbit_eV": 0.0, "states_at_fermi_level_with_spin_orbit_per_eV_per_atom": 1.36, "dimensions_of_bonding": 3, "is_polar": false, "nearest_neighbours_Å": {"Re–Re": 2.55, "U–Re": 2.94}, "neighbours": {"U": "12 Re at 2.94 to 3.33 Å and 4 U (1 at 3.10, 1 at 3.12 and 2 at 3.48 Å)", "Re1": "6 Re (2 at 2.64 and 4 at 2.70 Å) and 6 U (2 at 2.94 and 4 at 3.33 Å) [icosahedron]", "Re2": "6 Re (2 at 2.55, 2 at 2.64 and 2 at 2.68 Å) and 6 U (2 at 3.05 and 4 at 3.33 Å) [icosahedron]", "Re3": "6 Re at 2.55 to 2.97 Å and 6 U (2 at 3.02, 2 at 3.07 and 2 at 3.18 Å) [icosahedron]"}, "lowest_mixture_of_other_formulas": [{"formula": "U2Re", "space_group": "P-3m1", "share_of_atoms": 0.5, "formation_energy_eV_per_atom": -0.01, "structure_is_from": "Alexandria"}, {"formula": "Re", "share_of_atoms": 0.5}], "energy_above_that_mixture_meV_per_atom": -28}, "measured": ["Measured at an unlisted temperature: a = 5.600 Å, b = 9.180 Å and c = 8.460 Å (Hatt, Acta Crystallographica 14, 119, 1961; COD 2310214). The relaxed volume is 0.4% larger. In the measured cell, the relaxed fractional coordinates put every atom within 0.10 Å of its measured place.", "Measured: volume 18.12 Å³/atom (diffraction)."], "notes_on_the_results": {"notes": ["DFT reaches this structure both by itself and after a learned potential has taken the relaxation's first steps. No distortion of lower symmetry was looked for, except any that an order of spins or orbitals brings, so the crystal may be unstable against one.", "Another structure of this formula, one built by analogy with a form of UMn₂, in space group Imma, lies 9 meV per atom above the crystal.", "Spin–orbit coupling's change in the states at the Fermi level is so large that it may come from a sharp peak in the density of states, and is then unreliable."]}, "run_times": {"relaxation_and_ground_state": ["r²SCAN single point, 3 runs (12 atoms): from 18 s to 19 s (both of those: 48 k-points, spin-polarised) on 4 vCPUs (AMD EPYC), summing to 55 s.", "r²SCAN single point, 18 runs (spin-polarised): from 13 s (12 atoms, 256 k-points, light settings) to 4.0 min (48 atoms, 192 k-points) on 16 vCPUs (AMD EPYC), summing to 16 min.", "r²SCAN relaxation, 8 runs (spin-polarised): from 34 s (12 atoms, 96 k-points, 2 steps) to 23 min (48 atoms, 54 k-points, 8 steps) on 16 vCPUs (AMD EPYC), summing to 54 min.", "r²SCAN single point with band energies (12 atoms, 768 k-points, bands at 202 k-points, spin-polarised): 54 s on 16 vCPUs (AMD EPYC).", "r²SCAN single point with density of states (12 atoms, 108 k-points, 864-point k-mesh for the density of states, spin-polarised): 20 s on 16 vCPUs (AMD EPYC).", "r²SCAN+SOC single point with density of states (12 atoms, 108 k-points, 864-point k-mesh for the density of states): 80 s on 16 vCPUs (AMD EPYC).", "Together these used 19 vCPU-hours."]}}